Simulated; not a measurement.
{"formula": "VNiSi", "space_group": "Pnma", "property": "plasma frequency and Fermi velocity", "method": {"name": "r²SCAN", "program": "The DFT code and BoltzTraP2 26.3.1", "known_error": "In our tests on 28 metals, its plasma frequencies missed the measured ones by 13% in the median and were mostly too high, most of all in the magnets Fe and FeSn, at 1.7 and 2.6 times the measured."}, "notes": ["BoltzTraP2 interpolated the bands from 610 irreducible k-points. The sums over the Fermi surface are at 300 K, without spin–orbit coupling. The plasma frequency is Drude's, unscreened. All electrons are taken to have one mean free path λ, which isn't calculated. Correlations that make electrons heavier are left out.", "These are the figures of the magnetic order that is given, and can change much with that order.", "The remaining notes are on the crystal's structure and ground state.", "r²SCAN can give a metal moments that are too large, or that the real one lacks, and can choose the wrong order."], "caution": "Some of these results are doubtful; see the notes after them.", "values": {"plasma_frequency_eV": 0.88, "rms_fermi_velocity_1e5_m_per_s": 1.51, "resistivity_times_mean_free_path_1e-16_ohm_m2": 107, "lowest_plasma_frequency_eV": 0.73, "highest_plasma_frequency_eV": 1.09, "resistivity_times_mean_free_path_along_best_axis_1e-16_ohm_m2": 73.3, "resistivity_times_mean_free_path_along_worst_axis_1e-16_ohm_m2": 151}, "structure": {"cell": {"a": 5.913, "b": 3.615, "c": 6.841}, "sites": [["V", "4c", 0.0251, 0.25, 0.1754], ["Ni", "4c", 0.145, 0.25, 0.56], ["Si", "4c", 0.2666, 0.25, 0.8748]], "relaxed_in": "r²SCAN", "starting_structure": "a calculated one from the Materials Project"}, "ground_state": {"method": "r²SCAN", "program": "dft", "energy_above_hull_meV_per_atom": 0, "magnetic_order": "antiferromagnetic"}, "notes_on_the_results": {"notes": ["The plasma frequency is 1.09 eV along b, 0.79 along c and 0.73 along a, with a root mean square of 0.88.", "The resistivity times λ is 73.3 × 10⁻¹⁶ Ω m² along b, 130 along c and 151 along a, with a harmonic mean of 107.", "In this method it has few carriers, whose number rests on a slight overlap of the bands, so these figures are only rough."]}, "run_times": {"this_property": ["r²SCAN single point with band energies, 6 runs (12 atoms, 588 k-points, spin-polarised): from 76 s (bands at 305 k-points) to 3.5 min (bands at 320 k-points) on 16 vCPUs (AMD EPYC), summing to 13 min.", "BoltzTraP2, band interpolation and Boltzmann transport, 3 runs (12 atoms, 14 bands): from 4 s (99 irreducible k-points) to 6 s (610 irreducible k-points) on 4 vCPUs (AMD EPYC), summing to 15 s.", "Together these used 3.4 vCPU-hours."]}}